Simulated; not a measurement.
{"formula": "Ni4Pd3Pt", "space_group": "I4/mmm", "property": "relaxed structure and formation energy", "method": {"name": "r²SCAN", "program": "dft", "known_error": "On magnetic metals in our tests, it missed measured formation enthalpies by 0.08 eV per atom and volumes by 2% on average. Its competing phases and elements may have used any of our builds. Put on one zero, their energies agreed within 0.13 meV per atom in nine of ten, but about one magnetic run in fifty ended in another state."}, "notes": ["A learned potential took the relaxation's first steps, and DFT finished it. No distortion of lower symmetry was looked for, except any that an order of spins or orbitals brings, so the crystal may be unstable against one.", "The values with spin–orbit coupling rest on a further run, with no atom moved and the spins started along c. All the others leave it out.", "The hull is built from a list of measured and predicted phases of these elements, in the same method. Most of those were relaxed by a learned potential and then loosely by DFT, which in a few left the potential's cell as it was.", "In our tests the cohesive energies of 22 transition metals missed by 0.4 eV per atom on average, and a compound carries its elements' errors in proportion.", "The states at the Fermi level are averaged over about 0.1 eV.", "A label such as Pd1 counts that element's sites, in the structure's order.", "The formation energy is relative to ferromagnetic fcc Ni, fcc Pd (ferromagnetic in r²SCAN, unlike the real metal; the moments lower that metal by about 10 meV per Pd atom) and fcc Pt.", "Our list of phases has no other structure of this formula, so none was compared.", "r²SCAN can give a metal moments that are too large, or that the real one lacks, and can choose the wrong order."], "structure": {"cell": {"a": 3.812, "c": 14.266}, "sites": [["Ni", "8g", 0, 0.5, 0.1247], ["Pd", "2a", 0, 0, 0], ["Pd", "4e", 0, 0, 0.2493], ["Pt", "2b", 0, 0, 0.5]], "relaxed_in": "r²SCAN", "before_relaxation": {"source": "a calculated one from the Alexandria database", "space_group": "I4/mmm", "cell": {"a": 3.836, "c": 14.523}, "sites": [["Ni", "8g", 0, 0.5, 0.1245], ["Pd", "2a", 0, 0, 0], ["Pd", "4e", 0, 0, 0.2497], ["Pt", "2b", 0, 0, 0.5]]}}, "values": {"formation_energy_eV_per_atom": -0.009, "energy_above_hull_meV_per_atom": 47, "cohesive_energy_eV_per_atom": 4.58, "band_gap_eV": 0.0, "states_at_fermi_level_per_eV_per_atom": 1.22, "unenhanced_sommerfeld_coefficient_mJ_per_K2_per_mol_of_atoms": 2.88, "density_g_per_cm3": 12.0, "volume_Å3_per_atom": 12.96, "magnetic_order": "ferromagnetic", "kind_of_order_is_decided_in_this_method": true, "net_moment_μB_per_formula_unit": 5.06, "formation_energy_with_spin_orbit_eV_per_atom": -0.006, "band_gap_with_spin_orbit_eV": 0.0, "states_at_fermi_level_with_spin_orbit_per_eV_per_atom": 1.25, "dimensions_of_bonding": 3, "is_polar": false, "nearest_neighbours_Å": {"Ni–Pd": 2.61, "Ni–Pt": 2.61}, "neighbours": {"Ni": "6 Pd (4 at 2.61 and 2 at 2.62 Å), 2 Pt at 2.61 Å and 4 Ni at 2.70 Å [cuboctahedron]", "Pd1": "8 Ni at 2.61 Å and 4 Pt at 2.70 Å [cuboctahedron]", "Pd2": "8 Ni (4 at 2.61 and 4 at 2.62 Å) and 4 Pd at 2.70 Å [cuboctahedron]", "Pt": "8 Ni at 2.61 Å and 4 Pd at 2.70 Å [cuboctahedron]"}, "shortest_distances_of_other_pairs_Å": {"Pt–Pt": 3.81}, "lowest_mixture_of_other_formulas": [{"formula": "NiPd3", "space_group": "P4/mmm", "share_of_atoms": 0.5, "formation_energy_eV_per_atom": -0.023, "structure_is_by_analogy": true}, {"formula": "Ni3Pt", "space_group": "Pm-3m", "share_of_atoms": 0.5, "formation_energy_eV_per_atom": -0.09, "structure_is_from": "the Materials Project"}], "energy_above_that_mixture_meV_per_atom": 47}, "run_times": {"relaxation_and_ground_state": ["The learned potential PET-OMat, first guess at the structure, which DFT may not use (8 atoms): 9 s on 4 vCPUs (AMD EPYC).", "r²SCAN single point, 24 runs: from 9 s (8 atoms, 100 k-points, spin-polarised) to 32 s (8 atoms, 972 k-points, spin-polarised) on 4 vCPUs (AMD EPYC), summing to 7.2 min.", "r²SCAN single point, 16 runs (16 atoms, spin-polarised): from 10 s to 30 s (both of those: 200 k-points, light settings) on 16 vCPUs (AMD EPYC), summing to 5.8 min.", "r²SCAN relaxation, 5 runs (spin-polarised): from 13 s (8 atoms, 400 k-points, 6 steps) to 33 s (16 atoms, 486 k-points, 5 steps) on 16 vCPUs (AMD EPYC), summing to 1.9 min.", "r²SCAN single point with band energies (8 atoms, 972 k-points, bands at 184 k-points, spin-polarised): 20 s on 16 vCPUs (AMD EPYC).", "r²SCAN single point with density of states (8 atoms, 243 k-points, 1,944-point k-mesh for the density of states, spin-polarised): 11 s on 16 vCPUs (AMD EPYC).", "r²SCAN+SOC single point with density of states (8 atoms, 243 k-points, 1,944-point k-mesh for the density of states): 23 s on 16 vCPUs (AMD EPYC).", "Together these used 2.8 vCPU-hours."]}}